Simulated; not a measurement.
{"film": "W", "face": "W(110)", "precursor": "WH2Cp2", "co_reactants": ["O2"], "abbreviations": {"CpH": "cyclopentadiene, C5H6", "Cp": "cyclopentadienyl, C5H5"}, "about": "A calculated cycle of thermal atomic layer deposition (ALD), in growth on one face of the film itself, so it says nothing of nucleation on another material. Its values are calculated, and use a measurement only where they say so. The precursor and the process may never have been tried, and volatility wasn't calculated. * marks an adsorbed species, (g) a gas and (s) a solid. Formulas show which atoms are joined, and no multiple bonds.", "caveat": "In rev-vdW-DF2's tests of this slab with Cl, CO and an adatom, a finer k-mesh than the energies' moved an energy of adsorption by up to 0.04 eV (2.1%), a wider cell (where the site was the same) by 0.010 eV (0.5%), and more held layers by 0.02 eV (0.8%), where the percentages are of those energies' mean size.", "series": ["Thermal ALD on W(110) with O2, in which the metal's precursor changes", "Thermal ALD on W(110) from WH2Cp2, in which the co-reactant changes", "Thermal ALD from WH2Cp2 and O2, in which the film or its face changes"], "conditions": "WH2Cp2 at 10 Pa for 2 s, then O2 at 100 Pa for 10 s, each followed by 5 s in vacuum.", "method": {"slab": "The slab was cut from the crystal at rev-vdW-DF2's lattice (a = 3.172 Å), and is 6.7 Å thick, with its lowest 50% of atoms held.", "dft": "Plane-wave PAW DFT in our DFT code. Each adsorbed fragment and each step was calculated alone on a slab about 11 to 14 Å wide. Learned potentials proposed poses and paths, and rev-vdW-DF2 gave the structures and the adsorbates' harmonic vibrations. r²SCAN+rVV10, optB88-vdW and RPBE are single points on those. optB88-vdW is close kin to rev-vdW-DF2, so their agreement shows little. RPBE has no dispersion, and can leave a molecule unbound on those structures, which acts as a false barrier to its landing, so its kinetics means little for bulky precursors.", "network": "The steps were listed by rule: the loss of each ligand, the scissions of small fragments, chosen transfers of H and of ligands, and the ways to volatile products. A step outside that list may be faster. A metal complex or silane that any of our cycles doses is taken only in the pose in which it lands, even where a step makes it on the face. Some have a form that is lower by 0.2 to about 2 eV, so such a step can be far too slow. A larger ligand breaks down only by the one or two routes that a rough search with the learned potential PET-MAD found easiest, and takes H in one order. That choice matters: for one Ru precursor, adding other cycles' carbon fragments cut the growth 7 to 600 times, and the precursor's own deposition thousands of times.", "rates": "Harmonic transition-state theory, on the adsorbates' own modes less a saddle's lowest, with those under 50 cm⁻¹ raised to that, and ideal gases with their full entropy. There's no tunnelling, and equivalent paths count once. Diffusion and a molecule's landing in its adsorbed state are assumed to have no barrier. An atom joins or leaves a solid, with no barrier, as a bare adatom. On a flat face a lone one usually lies well above the solid, so the last ligand may leave more easily at a real step or island. A metal atom can also do so with one of the face's O, as at a kink, and in a further run with one halogen. Either can give etching, which may or may not be real. Where DFT's layers of a compound film's own elements, or of Al or Zn, gather into islands, atoms also pass straight between those and the solids, which can speed etching as well as growth, though a step's values are a lone adatom's. Other atoms first have to leave theirs.", "simulation": "Our own mean-field rate equations, with 15 sites a nm² and nothing fitted to measurements, ran from the clean face for up to 100 cycles. Residues can go on building up for thousands, so even a growth that isn't marked as still changing may later fall, or stop. By-products never return, one with a metal, Si or B but no C or H leaves no faster than its vapour pressure in that functional allows (where it isn't also a reactant, and the calculated solids and 100 Pa of O2 can make it up; RPBE's is often many powers of ten above the others', and can give false etching), and the face keeps its structure. In a cycle, residues stay on top and block the face, and a solid that their chemical potentials favour is only noted. The precursor was also run by itself, on the steps that all its cycles on this face share, and once more with its metal's carbides, nitrides, oxides and phosphides free to grow and one atomic layer of the film within reach. Any carbon of its own can also become graphite, with no barrier, in a third such run, and in no other. In those three its own O, and its N except on a nitride, are crowded as its other fragments are. No other solid has a surface of its own, so the model can miss the growth of an oxide that ends a real window. The cycles ended sooner only where they repeated exactly, or were very slow to integrate. Any others are marked as still changing if their deposit varied by over 5% plus 0.005 atoms a nm² in the last 30, unless they swing. A swing's mean can depend on the time steps. Bare foreign adatoms that are under 1e-20 a site name no solid, unless the face also holds islands of them, or bare carbon chains.", "crowding": "A fragment's binding weakens as in DFT's layers of it, or of one with the same two or more atoms other than H, and steeply beyond the densest, which a small cell can make too sharp for a large ligand. Any other, and NH3, is raised by the layer's spreading pressure times its van der Waals footprint, and if it's volatile by at most its binding. Any attraction in DFT's layers is left out, unless single atoms gather into islands. A gas with a calculated vapour pressure counts as volatile above 1e-4 Pa, a sharp switch that can itself start or stop the growth. Only this cycle's own layers lend their curves, so another cycle on this face may crowd the same fragment differently. A molecule that may lie on top of the layer takes almost no room, so one that evaporates slowly can pile up past a layer. A metal complex's saddle is raised as its reactants are, and any other by the mean of its two sides. There are no hydrogen bonds between unlike species, so NH3 and H2O are hindered too much. In 5678 of our rev-vdW-DF2 calculations of a fragment or a saddle in a layer of another, made after this rule was chosen, the mean rise was 0.52 eV, and 0.80 eV by this rule, whose mean error was 0.50 eV (77% of the rises' mean size). 40% of those layers were of O, CO, Cl or F, and 75% on pure metals. A full layer can jam, since a step's products need their whole size in it, which can give a false lack of growth. Growth can be very sensitive to those sizes: making one residue 7% smaller cut one cycle's a hundredfold, and giving fragments that differ only in H their own sizes, in place of one, moved some onsets by over 200 K, in several functionals alike. The model also assumes that H crowds only H, that bare metal atoms crowd only each other, that a co-reactant's own O, N, halogen, Si, B, Al or Zn species crowd only each other (but for O beside a halide or oxide precursor), and that all the rest crowd each other. In DFT's layers those groups do crowd each other. The assumption stands in for a real layer's defects and for reactions on top of it, so the groups' amounts can add up to more than a real face holds. One further run has a single group. Where a layer was calculated in two cells, and its lone fragment binds more strongly in the wider one than in the narrower, that gain is left out, as is any smaller repulsion."}, "checks_against_measurements": ["This model missed our pass mark against published processes (70% of each outcome right, and temperatures within 50 K, better than guessing their median and 75% in order). So did an earlier version, whose cases guided its changes. It ran at its own doses, on flat faces, and is fitted to no case, but wasn't built blind to any. Growth counted, self-limited or not, at any temperature that the paper tried, unless one foreign solid stayed favoured. The figures are rev-vdW-DF2's. Its new cases are too few for a pass. Of 6 processes that grew the metal, it grew it in 3, but all of those are just old cases with one more dose. In 6 that grew an oxide or a nitride, it grew no metal, but nothing else either. For 7 precursors, its temperatures of decomposition were a mean 219 K from the published ones (42% of the absolute temperature; +162 K with its sign), or 120 K (23%; +40 K) if their carbon can become graphite, against 85 K for guessing their median. Many of the published ones are only upper bounds, and one is disputed. On the old cases, which are no test of the changes, it grew the metal in 19 of the 24 that did (RPBE in 4, and rev-vdW-DF2 in 2 if every adsorbate crowds every other), and wrongly in 3 of the 11 that didn't. It was off by 78 K (16%; +58 K) in 18 lowest reported temperatures of growth, against 47 K for guessing, and by 267 K (50%; +255 K) in 8 of decomposition, or 126 K (24%; +37 K) with graphite, against 86 K. Temperatures outside 50 to 650 °C count as those ends, and without graphite 9 of the 15 precursors didn't decompose below 650 °C. Most of the processes that grew the metal burn the ligands of Ru, Rh or Ir, and none confirms the model's growth from a chloride, or of a silicide or an aluminide.", "The model also missed our pass mark on published processes for Co, Cu, Ni, Pt, W and four nitrides, with no silicide or aluminide among them. They were listed beforehand, but the model was then changed after runs on closely related cycles, and a few weren't calculated. In rev-vdW-DF2 it grew the metal in 13 of 15 that did (7 if every adsorbate crowds every other, and 4 in RPBE), though two of those were only a Cu precursor's own decomposition. The count stayed at 13 until more of nitrogen's steps were added, which made it 14, but that came after these results had been seen, so the gain is no test. It grew the metal in just 2 of 12 more that had been set aside as poorer tests. It grew a conducting nitride in 2 of 10 that did, and only from 450 °C. Of 28 that gave an oxide, another nitride or nothing, it wrongly grew the conductor in 11 (4 with that crowding), and nothing in 14. With O₂ or O₃ as the only co-reactant, all 12 processes of Co, Cu, Ni and W really gave oxides, but it gave the metal in 7. It was off by a mean 122 K (23% of the absolute temperature; +89 K with its sign) in 11 lowest reported temperatures of growth, most of all on the nitrides, against 79 K for guessing their median. In 11 temperatures of decomposition, many only bounds and none on Cu or Ni, it was off by 264 K (51%; +264 K), or 135 K (26%; +84 K) with graphite, against 66 K. Those figures count as 650 °C the 2 that didn't grow below that, and the 7 that didn't decompose (1 with graphite).", "Against the tabulated enthalpies of 26 whole reactions of 12 precursors (halides, carbonyls and RuO₄), for each molecule of precursor, the mean absolute error was 1.57 eV (47% of the mean size) in rev-vdW-DF2, 1.59 (47%) in r²SCAN+rVV10, 1.94 (57%) in optB88-vdW and 1.76 (52%) in RPBE. Every one was too far uphill in every method, so the methods' spread doesn't show this error. VASP repeated three of them in all but RPBE, and was a further 0.05 to 0.36 eV uphill (2% to 13% of the error). In rev-vdW-DF2, 93 differences between them of over 0.3 eV (5.1 on average) were 15% off, and 95% had the right sign. So rev-vdW-DF2 missed our pass mark (0.5 eV and 15%). For 3 that burn two precursors' ligands, the mean absolute error was 5.53 eV (8.9% of the mean size) in rev-vdW-DF2, 4.46 (7.1%) in r²SCAN+rVV10, 5.67 (9.1%) in optB88-vdW and 4.88 (7.8%) in RPBE. So rev-vdW-DF2 missed our pass mark (the same).", "Against 15 barriers of small molecules on Ru, Rh, Ir and NiAl, derived from measurements (three are those of functionals that match molecular beams, one of them RPBE), the mean absolute error was 0.41 eV (46% of the mean size) in rev-vdW-DF2, 0.50 (55%) in r²SCAN+rVV10, 0.35 (39%) in optB88-vdW and 0.16 (18%) in RPBE. On average rev-vdW-DF2 put the 7 from the gas 0.56 eV (77%) too low, the 5 splittings on the surface 0.29 eV (31%) too low and the 3 recombinations 0.28 eV (22%) too high. In rev-vdW-DF2, 29 differences between them of over 0.2 eV (0.87 on average) were 58% off, and 86% had the right sign. So rev-vdW-DF2 missed our pass mark (0.2 eV and 25%, with differences under 50% off and 85% right in sign). RPBE met it. Trends between faces are barely tested. No measured case had a halogen, a precursor or a large ligand, or was on Mo or a silicide.", "Against 9 binding energies of H, O and small molecules on Ru, Rh and Ir, derived from measurements, the mean absolute error was 0.33 eV (29% of the mean size) in rev-vdW-DF2, 0.49 (43%) in r²SCAN+rVV10, 0.33 (29%) in optB88-vdW and 0.29 (25%) in RPBE. In rev-vdW-DF2, all of them were too strong. RPBE's error is mostly that of NH₃ and two alkanes, which it binds too weakly or not at all. In rev-vdW-DF2, 7 differences between them of over 0.2 eV (0.61 on average) were 25% off, and 100% had the right sign. So rev-vdW-DF2 missed our pass mark (0.2 eV and 25%, with differences under 50% off and 85% right in sign). Trends between faces are barely tested. No measured case had a halogen, a precursor or a large ligand, or was on Mo or a compound."], "this_network": {"fragments": 78, "steps": {"with a saddle": 141, "with no saddle on their lowest proposed path": 2, "with an estimated top": 1, "left out for want of a value": 2}, "layers": 12, "left_out": ["WH* + H* → W* + H2*", "WH2* + H* → WH* + H2*"]}, "how_steps_are_given": "Each functional's list is the reaction energy and the barrier (electronic, in eV), and log10 of the rate constant per second at 200, 300 and 400 °C. All are for the bare face, and count from reactants that lie apart, so crowding changes them. A rate is the constant times each reactant's coverage, and a landing's is for one site at its dose's pressure. The bonds and the prefactor are rev-vdW-DF2's, and the prefactor goes with the electronic barrier at 300 °C. The lists of fastest steps rank only scissions, chosen transfers and desorption, and not additions or most other reverse steps, which may be faster.", "cycle": {"simulation": "rev-vdW-DF2's at 350 °C", "outcome": "self-limited growth", "its last cycle's balance for each W atom, to two figures, without traces but with side reactions, which an endless supply of gas can make huge": "WH2Cp2(g) + 9.4 O2(g) → W(s) + 8.9 CO2(g) + 1.1 CO(g) + 6 H2(g)", "route": "One closed route along that cycle's net flows, for one unit of W. Others run beside it, so its net reaction needn't be the balance.", "net": {"reaction": "WH2Cp2(g) + 10 O2(g) → W(s) + 10 CO2(g) + 6 H2(g)", "electronic energy, and free energy at 200, 300 and 400 °C with each gas at 1 bar, in eV": {"rev-vdW-DF2": [-40.85, -44.1, -44.65, -45.23], "r²SCAN+rVV10": [-40.05, -43.3, -43.85, -44.43], "optB88-vdW": [-41.13, -44.38, -44.94, -45.51], "RPBE": [-40.53, -43.79, -44.34, -44.91]}, "agreement": "The functionals agree on the sign at 300 °C, where they differ by up to 1.09 eV, or 2% of its mean size.", "by_other_methods": {"about": "Enthalpy at 298 K, partly from measurement. The gases and the solid's free atoms are in each method, in Gaussians, with rev-vdW-DF2's vibrations. The atoms condense by their elements' measured enthalpies of sublimation (CRC Handbook, 2000), and a compound forms from its elements in rev-vdW-DF2. It has no spin–orbit coupling, whose lowering of a heavy atom would put deposition further downhill. No rate or simulation uses it. Against the tabulated enthalpies of 12 reductions of gaseous halides and oxides by H₂, the mean absolute error was 0.46 eV (20% of the mean size) in ωB97M-V, 0.55 (23%) in ωB97M(2) and 0.35 (15%) in CCSD(T). So ωB97M-V missed our pass mark (0.5 eV and 15%). On the 26 reactions by which the slabs' methods were checked, the mean absolute error was 0.72 eV (21% of the mean size) in ωB97M-V, 0.85 (25%) in ωB97M(2) and 0.32 (9.4%) in CCSD(T). On the 3 that burn ligands, the mean absolute error was 1.68 eV (2.7% of the mean size) in ωB97M-V, 1.68 (2.7%) in ωB97M(2) and 0.32 (2.1%) in CCSD(T) (on the 1 that gave a value). No scored case had Rh or Ir.", "enthalpy_at_25_°C_eV": {"CCSD(T)": -43.25, "ωB97M-V": -42.71, "ωB97M(2)": -42.28}}}, "doses": [{"dose": "WH2Cp2", "sum": "WH2Cp2(g) + 4 O* → W(s) + 2 CO2(g) + 6 H2(g) + 4 C2*", "steps": [{"step": "WH2Cp2(g) → WH2Cp2*", "rev-vdW-DF2": [-5.02, 0.0, 3.7, 3.6, 3.6], "r²SCAN+rVV10": [-5.53, 0.0, 3.7, 3.6, 3.6], "optB88-vdW": [-4.8, 0.0, 3.7, 3.6, 3.6], "RPBE": [-2.82, 0.0, 3.7, 3.6, 3.6]}, {"step": "WH2Cp2* → WHCp2* + H*", "rev-vdW-DF2": [-0.16, 0.25, 11.5, 11.9, 12.2], "r²SCAN+rVV10": [-0.29, 0.2, 12.0, 12.3, 12.5], "optB88-vdW": [-0.1, 0.3, 11.0, 11.5, 11.8], "RPBE": [-0.23, 0.23, 11.7, 12.1, 12.3], "bonds_at_the_saddle": "W–H 2.35 Å", "log10_prefactor": 14.1}, {"step": "WHCp2* → WCp2* + H*", "rev-vdW-DF2": [-0.19, 0.14, 12.1, 12.2, 12.4], "r²SCAN+rVV10": [-0.31, 0.14, 12.1, 12.3, 12.4], "optB88-vdW": [-0.13, 0.18, 11.6, 11.9, 12.0], "RPBE": [-0.13, 0.25, 11.0, 11.3, 11.6], "bonds_at_the_saddle": "W–H 2.36 Å", "log10_prefactor": 13.5}, {"step": "WCp2* → W(cyclo[CCHCHCHCH])(Cp)* + H*", "rev-vdW-DF2": [-0.73, 0.35, 10.6, 11.0, 11.3], "r²SCAN+rVV10": [-0.8, 0.35, 10.6, 11.0, 11.3], "optB88-vdW": [-0.79, 0.42, 9.8, 10.4, 10.8], "RPBE": [-0.84, 0.43, 9.7, 10.3, 10.7], "bonds_at_the_saddle": "C–H 1.53 Å", "log10_prefactor": 14.1}, {"step": "W(cyclo[CCHCHCHCH])(Cp)* → W(Cp)* + cyclo[CCHCHCHCH]*", "rev-vdW-DF2": [0.56, 0.95, 3.0, 4.7, 6.0], "r²SCAN+rVV10": [0.37, 1.03, 2.1, 4.0, 5.3], "optB88-vdW": [0.55, 0.93, 3.2, 4.9, 6.1], "RPBE": [0.27, 0.86, 3.9, 5.5, 6.6], "bonds_at_the_saddle": "W–C 3.32 Å", "log10_prefactor": 13.1}, {"step": "W(Cp)* → W* + (Cp)*", "note": "Its lowest proposed path only rose, with no saddle, so the barrier is a lower bound for that path.", "rev-vdW-DF2": [-0.06, 0.13, 11.3, 11.3, 11.3], "r²SCAN+rVV10": [-0.09, 0.14, 11.2, 11.2, 11.2], "optB88-vdW": [0.12, 0.33, 9.1, 9.5, 9.8], "RPBE": [0.57, 0.87, 3.4, 4.8, 5.8], "log10_prefactor": 12.4}, {"step": "(Cp)* → CHCHCHCHCH*", "rev-vdW-DF2": [-0.74, 0.48, 8.3, 9.1, 9.6], "r²SCAN+rVV10": [-0.9, 0.47, 8.3, 9.1, 9.6], "optB88-vdW": [-0.66, 0.5, 8.0, 8.9, 9.5], "RPBE": [-0.61, 0.5, 8.0, 8.8, 9.4], "bonds_at_the_saddle": "C–C 1.98 Å", "log10_prefactor": 13.2}, {"step": "cyclo[CCHCHCHCH]* → CHCHCHCHC*", "rev-vdW-DF2": [-1.03, 0.41, 9.3, 10.0, 10.5], "r²SCAN+rVV10": [-1.13, 0.45, 8.9, 9.7, 10.2], "optB88-vdW": [-1.03, 0.42, 9.2, 9.9, 10.4], "RPBE": [-1.02, 0.42, 9.2, 9.9, 10.4], "bonds_at_the_saddle": "C–C 1.94 Å", "log10_prefactor": 13.6}, {"step": "CHCHCHCHCH* → CHCHCHCHC* + H*", "rev-vdW-DF2": [-0.57, 0.38, 9.8, 10.5, 10.9], "r²SCAN+rVV10": [-0.68, 0.43, 9.3, 10.1, 10.6], "optB88-vdW": [-0.63, 0.35, 10.2, 10.8, 11.2], "RPBE": [-0.68, 0.33, 10.4, 10.9, 11.3], "bonds_at_the_saddle": "C–H 1.54 Å", "log10_prefactor": 13.8}, {"step": "CHCHCHCHC* → CHCCHCHC* + H*", "times": "2", "rev-vdW-DF2": [-0.84, 0.3, 10.7, 11.1, 11.3], "r²SCAN+rVV10": [-1.01, 0.26, 11.1, 11.4, 11.6], "optB88-vdW": [-0.77, 0.37, 9.9, 10.4, 10.8], "RPBE": [-0.81, 0.38, 9.8, 10.3, 10.7], "bonds_at_the_saddle": "C–H 1.42 Å", "log10_prefactor": 13.7}, {"step": "CHCCHCHC* → CCHCHC* + CH*", "times": "2", "rev-vdW-DF2": [-0.34, 0.93, 4.2, 5.8, 7.0], "r²SCAN+rVV10": [-0.53, 0.94, 4.1, 5.8, 6.9], "optB88-vdW": [-0.33, 0.95, 4.0, 5.7, 6.9], "RPBE": [-0.42, 0.95, 4.0, 5.7, 6.9], "bonds_at_the_saddle": "C–C 2.03 Å", "log10_prefactor": 14.0}, {"step": "CCHCHC* → CCHCC* + H*", "times": "2", "rev-vdW-DF2": [-0.03, 0.98, 3.6, 5.2, 6.4], "r²SCAN+rVV10": [-0.11, 1.03, 3.1, 4.8, 6.0], "optB88-vdW": [0.05, 1.07, 2.7, 4.5, 5.7], "RPBE": [0.05, 1.08, 2.6, 4.4, 5.6], "bonds_at_the_saddle": "C–H 1.41 Å", "log10_prefactor": 13.9}, {"step": "CCHCC* → CHC* + C2*", "times": "2", "rev-vdW-DF2": [-1.31, 0.26, 10.4, 10.8, 11.1], "r²SCAN+rVV10": [-1.62, 0.16, 11.5, 11.7, 11.9], "optB88-vdW": [-1.29, 0.31, 9.8, 10.4, 10.7], "RPBE": [-1.33, 0.33, 9.7, 10.2, 10.6], "bonds_at_the_saddle": "C–C 1.80 Å", "log10_prefactor": 13.1}, {"step": "CHC* → C2* + H*", "times": "2", "rev-vdW-DF2": [-0.15, 1.0, 3.8, 5.5, 6.7], "r²SCAN+rVV10": [-0.28, 1.04, 3.5, 5.2, 6.4], "optB88-vdW": [-0.13, 1.04, 3.5, 5.2, 6.4], "RPBE": [-0.12, 1.08, 3.0, 4.9, 6.1], "bonds_at_the_saddle": "C–H 1.61 Å", "log10_prefactor": 14.3}, {"step": "CH* → C* + H*", "times": "2", "rev-vdW-DF2": [0.11, 1.28, 0.6, 2.8, 4.4], "r²SCAN+rVV10": [0.01, 1.27, 0.7, 2.9, 4.4], "optB88-vdW": [0.17, 1.33, 0.1, 2.3, 4.0], "RPBE": [0.25, 1.32, 0.2, 2.5, 4.1], "bonds_at_the_saddle": "C–H 1.58 Å", "log10_prefactor": 14.1}, {"step": "C* + O* → CO*", "times": "2", "rev-vdW-DF2": [1.85, 2.49, -13.0, -8.4, -5.2], "r²SCAN+rVV10": [2.06, 2.76, -15.9, -10.8, -7.2], "optB88-vdW": [1.81, 2.45, -12.6, -8.0, -4.9], "RPBE": [1.53, 2.36, -11.6, -7.2, -4.2], "bonds_at_the_saddle": "C–O 1.88 Å", "log10_prefactor": 13.5}, {"step": "CO* + O* → CO2*", "times": "2", "rev-vdW-DF2": [1.52, 1.69, -5.3, -2.2, 0.0], "r²SCAN+rVV10": [1.7, 1.89, -7.4, -3.9, -1.4], "optB88-vdW": [1.53, 1.68, -5.2, -2.1, 0.1], "RPBE": [1.56, 1.71, -5.5, -2.4, -0.1], "bonds_at_the_saddle": "C–O 1.69 Å", "log10_prefactor": 12.7}, {"step": "CO2* → CO2(g)", "times": "2", "rev-vdW-DF2": [1.63, 1.63, -0.7, 2.3, 4.4], "r²SCAN+rVV10": [1.89, 1.89, -3.5, 0.0, 2.4], "optB88-vdW": [1.58, 1.58, -0.2, 2.7, 4.7], "RPBE": [0.7, 0.7, 9.2, 10.4, 11.3], "log10_prefactor": 16.6}, {"step": "2 H* → H2*", "times": "6", "rev-vdW-DF2": [1.03, 1.07, 2.5, 4.6, 6.0], "r²SCAN+rVV10": [1.21, 1.23, 0.6, 3.0, 4.8], "optB88-vdW": [1.0, 1.05, 2.8, 4.7, 6.1], "RPBE": [1.01, 1.06, 2.7, 4.7, 6.1], "bonds_at_the_saddle": "H–H 1.05 Å", "log10_prefactor": 14.0}, {"step": "H2* → H2(g)", "times": "6", "rev-vdW-DF2": [0.43, 0.43, 10.3, 11.0, 11.5], "r²SCAN+rVV10": [0.58, 0.58, 8.8, 9.7, 10.4], "optB88-vdW": [0.37, 0.37, 11.0, 11.5, 11.9], "RPBE": [0.25, 0.25, 12.2, 12.6, 12.8], "log10_prefactor": 14.8}, {"step": "W* → W(s)", "reaction_energy_eV": {"rev-vdW-DF2": -1.3, "r²SCAN+rVV10": -1.36, "optB88-vdW": -1.22, "RPBE": -1.2}}]}, {"dose": "O2", "sum": "10 O2(g) + 4 C2* → 8 CO2(g) + 4 O*", "steps": [{"step": "O2(g) → O2*", "times": "10", "rev-vdW-DF2": [-1.62, 0.0, 5.2, 5.1, 5.1], "r²SCAN+rVV10": [-1.41, 0.0, 5.2, 5.1, 5.1], "optB88-vdW": [-1.65, 0.0, 5.2, 5.1, 5.1], "RPBE": [-1.17, 0.0, 5.2, 5.1, 5.1]}, {"step": "O2* → 2 O*, with no saddle by assumption", "times": "10", "note": "Many starts of O2* fell apart as they relaxed on the learned potential PET-MAD, so the simulation lets it split and rejoin with no saddle, beside any path that has one. DFT didn't test that.", "reaction_energy_eV": {"rev-vdW-DF2": -6.97, "r²SCAN+rVV10": -7.58, "optB88-vdW": -6.98, "RPBE": -6.43}}, {"step": "C2* + O* → CCO*", "times": "4", "rev-vdW-DF2": [2.29, 2.89, -17.4, -12.1, -8.3], "r²SCAN+rVV10": [2.57, 3.2, -20.7, -14.8, -10.6], "optB88-vdW": [2.31, 2.9, -17.4, -12.1, -8.3], "RPBE": [2.12, 2.87, -17.2, -11.9, -8.1], "bonds_at_the_saddle": "C–O 1.58 Å", "log10_prefactor": 13.4}, {"step": "CCO* → CO* + C*", "times": "4", "rev-vdW-DF2": [-0.27, 0.83, 4.9, 6.5, 7.6], "r²SCAN+rVV10": [-0.43, 0.89, 4.3, 6.0, 7.1], "optB88-vdW": [-0.26, 0.77, 5.6, 7.0, 8.0], "RPBE": [-0.22, 0.62, 7.2, 8.3, 9.2], "bonds_at_the_saddle": "C–C 1.76 Å", "log10_prefactor": 13.8}, {"step": "C* + O* → CO*", "times": "4", "values": "as above"}, {"step": "CO* + O* → CO2*", "times": "8", "values": "as above"}, {"step": "CO2* → CO2(g)", "times": "8", "values": "as above"}]}]}, "competing_reactions": {"fastest_steps_of_each_reactant_and_ligand": {"WH2Cp2*": [{"step": "WH2Cp2* → WHCp2* + H*", "values": "as above"}, {"step": "WH2Cp2* → WH2(Cp)* + (Cp)*", "rev-vdW-DF2": [-0.29, 0.46, 8.0, 8.8, 9.4], "r²SCAN+rVV10": [-0.49, 0.41, 8.6, 9.4, 9.8], "optB88-vdW": [-0.3, 0.52, 7.5, 8.4, 9.0], "RPBE": [-0.63, 0.4, 8.7, 9.4, 9.9], "bonds_at_the_saddle": "W–C 2.75 Å", "log10_prefactor": 12.9}, {"step": "WH2Cp2* → WH2(cyclo[CCHCHCHCH])(Cp)* + H*", "rev-vdW-DF2": [-0.81, 0.75, 6.8, 8.0, 8.8], "r²SCAN+rVV10": [-0.9, 0.83, 6.0, 7.3, 8.3], "optB88-vdW": [-0.81, 0.79, 6.4, 7.7, 8.6], "RPBE": [-0.84, 0.8, 6.3, 7.6, 8.5], "bonds_at_the_saddle": "C–H 1.69 Å", "log10_prefactor": 14.6}, {"step": "WH2Cp2* → WH2Cp2(g)", "rev-vdW-DF2": [5.02, 5.02, -36.2, -26.7, -20.1], "r²SCAN+rVV10": [5.53, 5.53, -41.6, -31.2, -24.0], "optB88-vdW": [4.8, 4.8, -33.9, -24.9, -18.5], "RPBE": [2.82, 2.82, -12.7, -7.4, -3.7], "log10_prefactor": 17.4}], "O2*": [{"step": "O2* → 2 O*, with no saddle by assumption", "values": "as above"}, {"step": "O2* → 2 O*", "rev-vdW-DF2": [-6.97, 0.11, 11.4, 11.6, 11.7], "r²SCAN+rVV10": [-7.58, 0.09, 11.6, 11.8, 11.9], "optB88-vdW": [-6.98, 0.1, 11.5, 11.6, 11.8], "RPBE": [-6.43, 0.18, 10.6, 10.9, 11.2], "bonds_at_the_saddle": "O–O 1.30 Å", "log10_prefactor": 12.5}, {"step": "O2* → O2(g)", "rev-vdW-DF2": [1.62, 1.62, -0.9, 2.0, 4.0], "r²SCAN+rVV10": [1.41, 1.41, 1.3, 3.8, 5.5], "optB88-vdW": [1.65, 1.65, -1.2, 1.7, 3.7], "RPBE": [1.17, 1.17, 3.9, 5.9, 7.3], "log10_prefactor": 16.2}], "(Cp)*": [{"step": "(Cp)* → CHCHCHCHCH*", "values": "as above"}, {"step": "(Cp)* → cyclo[CCHCHCHCH]* + H*", "rev-vdW-DF2": [-0.29, 0.91, 5.3, 6.8, 7.8], "r²SCAN+rVV10": [-0.45, 0.95, 4.9, 6.5, 7.5], "optB88-vdW": [-0.25, 0.95, 4.9, 6.5, 7.5], "RPBE": [-0.27, 0.94, 5.1, 6.6, 7.6], "bonds_at_the_saddle": "C–H 1.63 Å", "log10_prefactor": 14.8}, {"step": "(Cp)* + O* → cyclo[CCHCHCHCH]* + OH*", "rev-vdW-DF2": [1.0, 1.45, -1.2, 1.3, 3.1], "r²SCAN+rVV10": [0.96, 1.54, -2.0, 0.6, 2.5], "optB88-vdW": [1.02, 1.49, -1.6, 1.0, 2.8], "RPBE": [1.02, 1.51, -1.8, 0.8, 2.7], "bonds_at_the_saddle": "C–H 1.56 Å, H–O 1.15 Å", "log10_prefactor": 14.1}]}, "the_precursor_alone": {"about": "One dose and purge of the precursor on the clean face at 400 °C, in rev-vdW-DF2's simulation.", "gases_given_off_less_taken_up_per_nm2": {"H2(g)": 8.4, "WH2Cp2(g)": -1.6, "C2H2(g)": 0.051}, "left_on_each_nm2": {"C2*": 4.7, "CCHCC*": 1.3, "CHCCHCHC*": 0.13}, "one_of_its_routes": "WH2Cp2(g) → W(s) + 2 CCHCC* + 5 H2(g) + C2*", "steps": [{"step": "WH2Cp2(g) → WH2Cp2*", "values": "as above"}, {"step": "WH2Cp2* → WHCp2* + H*", "values": "as above"}, {"step": "WHCp2* → WCp2* + H*", "values": "as above"}, {"step": "WCp2* → W(cyclo[CCHCHCHCH])(Cp)* + H*", "values": "as above"}, {"step": "W(cyclo[CCHCHCHCH])(Cp)* → W(Cp)* + cyclo[CCHCHCHCH]*", "values": "as above"}, {"step": "W(Cp)* → W* + (Cp)*", "values": "as above"}, {"step": "(Cp)* → CHCHCHCHCH*", "values": "as above"}, {"step": "cyclo[CCHCHCHCH]* → CHCHCHCHC*", "values": "as above"}, {"step": "CHCHCHCHCH* → CHCHCHCHC* + H*", "values": "as above"}, {"step": "CHCHCHCHC* → CHCCHCHC* + H*", "times": "2", "values": "as above"}, {"step": "CHCCHCHC* → CCHCHC* + CH*", "times": "2", "values": "as above"}, {"step": "CCHCHC* → CCHCC* + H*", "times": "2", "values": "as above"}, {"step": "CH* → C* + H*", "times": "2", "values": "as above"}, {"step": "2 C* → C2*", "rev-vdW-DF2": [-0.17, 1.71, -4.8, -1.7, 0.5], "r²SCAN+rVV10": [-0.07, 1.87, -6.5, -3.1, -0.7], "optB88-vdW": [-0.24, 1.65, -4.1, -1.1, 1.0], "RPBE": [-0.37, 1.5, -2.5, 0.2, 2.2], "bonds_at_the_saddle": "C–C 2.04 Å", "log10_prefactor": 13.4}, {"step": "2 H* → H2*", "times": "5", "values": "as above"}, {"step": "H2* → H2(g)", "times": "5", "values": "as above"}, {"step": "W* → W(s)", "values": "as above"}]}, "by_thermodynamics": {"about": "Each reactant's most favourable overall reaction by itself or with the film, whatever its rate, among the calculated solids and this network's gases, by rev-vdW-DF2's free energy at 300 °C.", "WH2Cp2": {"reaction": "9 W(s) + WH2Cp2(g) → 10 WC(s) + 6 H2(g)", "electronic energy, and free energy at 200, 300 and 400 °C with each gas at 1 bar, in eV": {"rev-vdW-DF2": [-6.65, -10.3, -10.79, -11.28], "r²SCAN+rVV10": [-6.09, -9.73, -10.22, -10.72], "optB88-vdW": [-6.27, -9.92, -10.41, -10.9], "RPBE": [-3.11, -6.76, -7.25, -7.74]}, "agreement": "The functionals agree on the sign at 300 °C, where they differ by up to 3.54 eV, or 37% of its mean size."}, "O2": {"reaction": "0.7234 W(s) + O2(g) → 0.04255 W17O47(s)", "electronic energy, and free energy at 200, 300 and 400 °C with each gas at 1 bar, in eV": {"rev-vdW-DF2": [-6.19, -5.28, -5.1, -4.92], "r²SCAN+rVV10": [-6.32, -5.42, -5.24, -5.06], "optB88-vdW": [-6.47, -5.56, -5.38, -5.2], "RPBE": [-5.42, -4.51, -4.33, -4.15]}, "agreement": "The functionals agree on the sign at 300 °C, where they differ by up to 1.05 eV, or 21% of its mean size."}}, "decomposition_in_the_gas": {"method": "Single points in Gaussian bases in our DFT code, on PBE0-D3(BJ) structures, for the single steps that a search with the learned potential OrbMol-v2 found likeliest. Saddles have transition-state theory's rates, and bonds that break without one a ceiling, from rejoining at every collision. The rates are for 10 Pa of the vapour in 100 Pa of N2, and are forward ones alone, so less is lost where the products rejoin. Surfaces, chains and routes of several steps aren't counted, and can be far faster. Against 5 measured rates of silanes' and aluminium alkyls' eliminations at high pressure, the rates were off by a mean factor of 18.1 in ωB97M-V, 19.8 in PBE0-D3(BJ) and 86.0 in r²SCAN-D4. As free-energy barriers, in ωB97M-V, 8 differences between them of over 0.2 eV (0.68 on average) were 29% off, and 100% had the right sign. So ωB97M-V missed our pass mark (tenfold, with differences under 50% off and 85% right in sign). No transition metal's rate was checked, nor the slowing at low pressure. These rates aren't in the simulation.", "WH2Cp2": {"fastest_at_400_°C": "WH2Cp2 → WCp2 + H2", "doubts": ["Some of these results are doubtful; see the notes after them."], "log10 of a ceiling on the calculated channels' forward rate per second at 200, 300 and 400 °C": {"ωB97M-V": [0.0, 3.2, 5.3], "PBE0-D3(BJ)": [-0.8, 2.5, 4.8], "r²SCAN-D4": [-0.6, 2.7, 5.0], "ωB97M(2)": [-3.0, 0.8, 3.4], "CCSD(T)": [-1.4, 2.0, 4.4]}, "notes_on_the_results": {"doubts": ["The fastest channel, WH2Cp2 → WCp2 + H2, needs a change of spin, so its real rate may be lower by many powers of ten."]}}, "O2": {"fastest_at_400_°C": "O2 → 2 O", "log10 of a ceiling on the calculated channels' forward rate per second at 200, 300 and 400 °C": {"ωB97M-V": [-48.3, -38.7, -32.0], "PBE0-D3(BJ)": [-49.1, -39.4, -32.5], "r²SCAN-D4": [-51.4, -41.2, -34.1], "ωB97M(2)": [-47.9, -38.4, -31.7], "CCSD(T)": [-45.8, -36.6, -30.2]}}}}, "simulated_growth": {"about": "Simulated every 25 °C. Growth is the metal's atoms a nm² in the last cycle, and counts from 0.15. It's unlimited, as in chemical vapour deposition, if it's over 30 or if a dose of the precursor by itself still deposits over a quarter as much after 200 to 1,900 s of it, on the shared steps, which lack any traps or routes that this cycle's add. That deposit may then still be changing, by tenfold or more. What one reactant deposits otherwise is named at about that share, and etching is a net loss of the metal. Such rates assume an endless supply of gas. Self-limited growth needn't be saturated, since the cycle may clear the residues that stop a reactant by itself. A window is where growth is self-limited, the metal's share of the deposit is within 9 at.% of the film's, the precursor doesn't go on depositing with its residues, and no foreign solid is named. One is named only if it's favoured at the end of every dose (in unlimited growth, of the precursor's), among the elements and the incomplete set of compounds, nearly all binary, that were calculated. The face also has to hold over one atom a nm² of each of its foreign elements, even if only in whole ligands, so a solid may be favoured within a window too. Of several, the one that gains most for each of its atoms is named, though another may be more stable. Where the cycles swing, and no solid passes that test in all of them, one that passes it in over half of them is named. All four functionals put every checked deposition from a halide, a carbonyl or RuO4 too far uphill, by about half of its enthalpy's mean size, so a lack of growth, or etching, may be false even where they agree.", "doubt": "With O2 or O3 alone, all 12 checked published processes of Co, Cu, Ni and W gave oxides, which can't grow in these cycles, so the growth of metallic W is probably false. As the precursor lands, a ligand already lets go of much of its hold on the metal, so its binding includes that, and its first barriers aren't those of the whole molecule. Whether a search finds such a form is partly chance, and can make similar precursors' binding differ by over 2 eV. The precursor's carbon has no sink in the model's main runs, so any that stays shuts the face, and limits the growth by assumption. A lack of deposition by the precursor alone, or a window's upper end, is therefore no sign that it's stable. In the other limit, if its carbon can also become graphite with no barrier, which may be too easy, the precursor alone first goes on depositing at 150 °C in rev-vdW-DF2. Only bare C atoms and chains become graphite, so any other fragments can jam the face, and delay that by over 100 K. Near or below the simulated amounts of O*, DFT's layers rebuild the face or react, so their saturation is unsure, and a real face may go on reacting. Whether rev-vdW-DF2 has a window rests on which adsorbates are assumed to crowd each other.", "rev-vdW-DF2": {"outcomes": {"50 to 250 °C": "no growth of W, with solid W17O47 favoured", "275 °C": "self-limited growth, with solid W17O47 favoured", "300 to 650 °C": "self-limited growth"}, "°C": [100, 150, 200, 250, 300, 350, 400], "W in a cycle": [0, 0, 0, 0, 1.8, 1.8, 1.8], "W from the precursor alone, with no sink for its carbon": [0, 0, 0, 0, 0, 0, 0], "W from the precursor alone, if its residues can form solids, and its carbon graphite, with no barrier": [0, 0.72, 2.1, 7.6, 89, 930, 7000], "where_the_layer_swings_from_cycle_to_cycle_so_that_the_last_ones'_mean_is_given": "125 and 175 °C", "C left in broken ligands by its first dose": [18, 18, 18, 17, 17, 16, 15], "at_250_°C_where_the_cycles_give_no_growth": {"left_on_each_nm2": {"O*": 19, "WO(Cp)*": 3.0}, "most_limiting_step": "The face is still slowly filling with C, of which the doses remove less than they bring."}}, "r²SCAN+rVV10": {"outcomes": {"50 to 75 °C": "no growth of W, with solid W17O47 favoured", "100 to 125 °C": "no growth of W, with solid WO3 favoured", "150 to 175 °C": "no growth of W, with solid W17O47 favoured", "200 °C": "no growth of W, with solid WO3 favoured", "225 to 300 °C": "no growth of W, with solid W17O47 favoured", "325 to 350 °C": "self-limited growth, with solid W17O47 favoured", "375 °C": "self-limited growth, with solid WO2 favoured", "400 to 650 °C": "self-limited growth"}, "°C": [100, 150, 200, 250, 300, 350, 400], "W in a cycle": [0, 0, 0, 0, 0, 1.8, 1.8], "W from the precursor alone, with no sink for its carbon": [0, 0, 0, 0, 0, 0, 0], "W from the precursor alone, if its residues can form solids, and its carbon graphite, with no barrier": [0, 0.017, 1.6, 3.0, 22, 220, 1900], "C left in broken ligands by its first dose": [15, 18, 18, 18, 17, 16, 16], "at_300_°C_where_the_cycles_give_no_growth": {"left_on_each_nm2": {"O*": 19, "WO(Cp)*": 3.0}, "most_limiting_step": "W(Cp)* → W* + (Cp)*, in the dose and purge of WH2Cp2. Its barrier on the bare face is 0.14 eV. Made ten times faster both ways, it raises the growth a few cycles later from 4.2e-07 to 3.8e-06, the most of 1 tried that pile up no residue. Over the last 20 of 200 more cycles the mean growth is 3.8e-06 with that haste, and 4.8e-07 without. It makes a bare adatom, which real growth may not need."}}, "optB88-vdW": {"outcomes": {"50 to 250 °C": "no growth of W, with solid W17O47 favoured", "275 to 300 °C": "self-limited growth, with solid W17O47 favoured", "325 to 650 °C": "self-limited growth"}, "°C": [100, 150, 200, 250, 300, 350, 400], "W in a cycle": [0, 0, 0, 0, 1.8, 1.8, 1.8], "W from the precursor alone, with no sink for its carbon": [0, 0, 0, 0, 0, 0, 0], "W from the precursor alone, if its residues can form solids, and its carbon graphite, with no barrier": [0, 0.89, 2.0, 6.6, 82, 880, 6200], "C left in broken ligands by its first dose": [18, 18, 18, 17, 17, 16, 16], "at_250_°C_where_the_cycles_give_no_growth": {"left_on_each_nm2": {"O*": 20, "WO(Cp)*": 3.0}}}, "RPBE": {"outcomes": {"50 to 175 °C": "no growth of W, with solid WO3 favoured", "200 to 300 °C": "self-limited growth, with solid W17O47 favoured", "325 to 650 °C": "self-limited growth"}, "°C": [100, 150, 200, 250, 300, 350, 400], "W in a cycle": [0, 0, 1.5, 1.6, 1.5, 1.4, 1.4], "W from the precursor alone, with no sink for its carbon": [0, 0, 0, 0, 0, 0, 0], "W from the precursor alone, if its residues can form solids, and its carbon graphite, with no barrier": [0.15, 2.3, 26, 450, 5000, 37000, 100000], "earlier_cycles_that_did_grow_where_the_last_doesn't,_if_ten_or_more": {"150 °C": 34, "175 °C": 57}, "C left in broken ligands by its first dose": [18, 18, 17, 16, 15, 14, 14], "at_175_°C_where_the_cycles_give_no_growth": {"left_on_each_nm2": {"O*": 14, "WO(Cp)*": 3.0}}}, "rev-vdW-DF2, if every adsorbate crowds every other": {"50 to 125 °C": "no growth of W, with solid W17O47 favoured", "150 to 400 °C": "no growth of W, with solid C favoured", "425 to 650 °C": "no growth of W, with solid W17O47 favoured"}}, "one_simulated_cycle": {"about": "Cycle 3 of rev-vdW-DF2's simulation at 350 °C, on each nm². Only the largest amounts are given.", "doses": [{"dose": "WH2Cp2", "gases_given_off_less_taken_up": {"H2(g)": 11, "CO(g)": 1.9, "WH2Cp2(g)": -1.8, "CO2(g)": 1.7}, "left_after_its_purge": {"O*": 14, "C2*": 6.9, "CCHCC*": 0.11}}, {"dose": "O2", "gases_given_off_less_taken_up": {"O2(g)": -17, "CO2(g)": 14, "CO(g)": 0.064, "H2(g)": 0.058}, "left_after_its_purge": {"O*": 19}}]}, "simulated_window_up_to_400_°C": {"rev-vdW-DF2": "300 to 400 °C", "r²SCAN+rVV10": "400 °C", "optB88-vdW": "325 to 400 °C", "RPBE": "325 to 400 °C", "agreement": "All have one, and share 400 °C.", "rev-vdW-DF2, if every adsorbate crowds every other": "none", "rev-vdW-DF2, if the steps whose tops weren't found have no barrier": "300 to 400 °C", "what the precursor's own deposition leaves of each window if its carbon can also become graphite with no barrier": {"rev-vdW-DF2": "none", "r²SCAN+rVV10": "none", "optB88-vdW": "none", "RPBE": "none"}, "caveat": "Within rev-vdW-DF2's window, a long dose of the precursor by itself favours solid C. It might go on decomposing on that solid, which the model can't show, so a real window may end far lower.", "solids_within_a_cycle": "At 350 °C rev-vdW-DF2 favours solid C after WH2Cp2, by 1.22 eV an atom; and W17O47 after O2, by 1.70 eV an atom. The model keeps such atoms on top, for another dose to remove, so a real film may be less pure, or that solid.", "self-limited growth, without the window's other conditions": {"rev-vdW-DF2": "275 to 400 °C", "r²SCAN+rVV10": "325 to 400 °C", "optB88-vdW": "275 to 400 °C", "RPBE": "200 to 400 °C"}}}